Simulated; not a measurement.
{"formula": "Ag2VO2(AsO4)", "space_group": "P-1", "property": "refractive index and optical absorption", "method": {"name": "r²SCAN by independent particles, moved to HSE06's gap, without excitons, local fields, phonons or spin–orbit coupling", "program": "dft", "known_error": "In our tests on 54 crystals with direct gaps over 1.2 eV, it missed the refractive index measured below the gap by 3% on average, while Abbe numbers were about a quarter too high, and absorption near the edge was often only half the measured."}, "notes": ["The onsets share the error of HSE06's gap. In our tests on 25 oxides of early transition metals to which it gave 2 to 4 eV, HSE06 missed the measured gap, mostly an edge of absorption, by 0.4 eV on average, and was usually too wide.", "Coordinates of k are in the reciprocal axes of the conventional cell.", "The remaining notes are on the crystal's structure and ground state.", "A crystal with this formula and space group has been made, but this one began from another, predicted structure, and needn't have the same arrangement of atoms.", "r²SCAN puts Cu's and Ag's filled d levels too high, so such a compound's gap is typically 0.8 to 1.5 eV too narrow, and can close."], "structure": {"cell": {"a": 6.376, "b": 6.423, "c": 7.098, "alpha": 64.15, "beta": 87.3, "gamma": 89.47}, "sites": [["Ag", "2i", 0.0954, 0.3133, 0.3485], ["Ag", "2i", 0.1151, 0.89, 0.2106], ["V", "2i", 0.42, 0.8804, 0.7296], ["As", "2i", 0.3503, 0.3461, 0.8094], ["O", "2i", 0.119, 0.3963, 0.6927], ["O", "2i", 0.2314, 0.7896, 0.9083], ["O", "2i", 0.2952, 0.0022, 0.5001], ["O", "2i", 0.3115, 0.2258, 0.0741], ["O", "2i", 0.4947, 0.5925, 0.7201], ["O", "2i", 0.4966, 0.1653, 0.7421]], "relaxed_in": "r²SCAN", "starting_structure": "a calculated one from the Alexandria database"}, "values": {"refractive_index_at_long_wavelengths": 2.14, "electronic_permittivity": 4.59, "refractive_index_at_589_nm": 2.24, "refractive_index_at_589_nm_by_polarisation": {"at 30° from b": 2.14, "at 32° from a": 2.22, "nearly perpendicular to the ab plane": 2.36}, "birefringence_at_long_wavelengths": 0.187, "birefringence_at_589_nm": 0.227, "abbe_number": 13, "onset_of_direct_absorption_at_1_per_μm_eV": 2.96, "onset_above_band_gap_eV": 0.05, "onset_of_direct_absorption_at_10_per_μm_eV": 3.59, "direct_absorption_at_589_nm_per_μm": 0, "efficiency_of_an_ideal_solar_cell_0.5_μm_thick_by_direct_absorption_percent": 4.8}, "ground_state": {"method": "r²SCAN", "program": "dft", "energy_above_hull_meV_per_atom": 1, "magnetic_order": "none"}, "notes_on_the_results": {"notes": ["Every transition is moved up by 1.22 eV, which makes the least direct gap 2.96 eV, as in HSE06. The band gap in HSE06 is 2.91 eV, and without phonons nothing is absorbed between the two.", "The transition across r²SCAN's least direct gap, at the zone-boundary point k = (0.5, −0.5, 0), is weak: its Kane energy 2|p|²/m is 0.13 eV, as a mean over polarisations. No transition at that point up to 3.0 eV higher has a mean Kane energy of 1 eV.", "Some polarisation reaches 1 per μm at 2.96 eV, and at 3.10 eV all of them do, a spread of 0.15 eV. The first polarisation lies at 57° from c and the last at 27° from c, 70° apart.", "Up to 10 eV, the mean ε₂, smoothed by 0.1 eV, has peaks of 2.7 at 3.8 eV and 4.8 at 7.7 eV.", "Sunlight (AM1.5G) offers 2.4 mA/cm² above the band gap of 2.91 eV, of which a film 500 nm thick on a mirror, with no reflection at its front, absorbs 2.0. With only the radiative loss of a perfect absorber with that gap, a film's efficiency would be 4.8%."]}, "run_times": {"this_property": ["HSE06 single point with band energies (20 atoms, 36 k-points, bands at 12 k-points): 35 s on 16 vCPUs (AMD EPYC).", "r²SCAN single point with independent-particle optics (20 atoms, 72 k-points, 170 bands, k·p interpolation between the k-points): 44 s on 16 vCPUs (AMD EPYC).", "r²SCAN single point with independent-particle optics (20 atoms, 72 k-points, 1 k-point for the optics, 39 empty bands): 16 s on 16 vCPUs (AMD EPYC).", "Together these used 25 vCPU-minutes."]}}